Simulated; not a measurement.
{"material": "RuB₂ on Si(001)", "family": "metallic compounds on silicon and germanium", "design": {"semiconductor": "Si", "face": "(001)", "contact": "RuB2"}, "name": "RuB₂ on Si(001)", "semiconductor": "Si", "semiconductor_face": "(001)", "contact": "RuB2", "contact_structure": "relaxed from COD 1510818", "contact_space_group": "Pmmn", "spin": "none, so any magnetic order is left out", "terminating_element": null, "segregated_element": null, "method": "Periodic cells of alternating semiconductor and contact, each with two interfaces and its own orientation of the contact, which takes the strain. The learned potential PET-MAD chose each cell's endings and arrangement. Our DFT code then relaxed all but the semiconductor's middle in r²SCAN (PAW, 480 eV). A barrier joins r²SCAN's Fermi level to the bulk's HSE06 band edges through the electrostatic potential in that middle, with spin–orbit coupling in the valence edge. It and the interface energy are means of the cell's two interfaces. The interface energy is against the bulk semiconductor and the strained contact, whose strain energy is the learned potential's, at the chemical potentials given, which are in the middle of any range that is left free, and against the pure element for any added atoms. That with no reservoir has each cell at the potentials that favour it least, of those that the two crystals allow. A relaxation has settled once its forces are under 0.12 eV/Å and the next step promises under 0.03 eV, or once they are under 0.35 eV/Å and two steps have gained under 0.03 eV.", "check_against_measurements": {"summary": "This method failed its comparison with measurements on such contacts. Against published barriers of 12 compound contacts on Si and Ge, half of them sputtered nitrides and most with one reading, it was 0.30 eV off (root mean square). The difference between two contacts was 0.36 eV off, which is worse than the 0.26 eV of predicting none, and had the right sign in only 7 of 18 pairs that differ by 0.2 eV or more. Three of the nitrides, including the worst miss, had an amorphous layer at the interface, which the calculation lacks, but it fails without them too. SiGe and interface energies are unchecked. So these values are this method's, and aren't known to be a real contact's.", "properties": {}}, "notes": ["every interface is clean and at 0 K; the search lets the outer 3 to 4 Å of each crystal mix, which for a reactive metal can take up most or all of the contact, as that may be only 11 Å thick", "the search is short and can miss the lowest arrangement, and the barriers have no image lowering or band bending", "the k-mesh is shifted to leave out the zone's centre, so states at a band's very edge aren't sampled; a negative barrier means that the Fermi level lies in the band, and its size is rough", "VASP supplied the band edges' small steps from the k-mesh to the true extrema, and the spin–orbit shift"], "caution": "Some of these results are doubtful; see the notes after them.", "electron_barrier_eV": 0.61, "hole_barrier_eV": 0.51, "hse06_band_gap_eV": 1.12, "interface_energy_J_per_m2": 1.13, "interface_energy_with_no_reservoir_J_per_m2": 1.59, "values_are": "means over the cells", "cells_without_a_result": 0, "barrier_standard_error_eV": 0.14, "barrier_standard_error_is": "from the 0.14 eV by which such a contact's cells usually scatter", "chemical_potentials_against_the_elements_eV": {"Si": 0.0, "Ru": -0.47, "B": -0.23}, "cells": [{"contact_face": "(110)", "contact_strains_percent": [1.0, -0.3], "area_angstrom2": 88.8, "formula": "B78Ru50Si102", "electron_barrier_eV": 0.61, "hole_barrier_eV": 0.51, "interface_energy_J_per_m2": 1.13, "k_mesh": [6, 2, 1], "largest_force_eV_per_angstrom": 0.063, "relaxation_settled": true, "thickest_mixed_layer_angstrom": 1.7, "contact_atoms": 128, "contact_atoms_over_3.6_angstrom_from_the_semiconductors": 75, "structure_from_the_learned_potential": {"lattice_angstrom": [[3.846, 3.846, 0.0], [-11.539, 11.539, 0.0], [-2.639, 6.141, 36.109]], "species": ["B", "B", "B", "B", "B", "B", "B", "B", "Ru", "Ru", "Ru", "Ru", "Ru", "Ru", "Ru", "Ru", "B", "B", "B", "B", "B", "B", "B", "B", "B", "B", "B", "B", "B", "B", "B", "Ru", "Ru", "Ru", "Ru", "Ru", "Ru", "Ru", "Si", "Ru", "Si", "Si", "Si", "Si", "Si", "Ru", "Si", "Si", "Si", "Si", "Si", "Si", "Si", "Si", "Si", "Si", "Si", "Si", "Si", "Si", "Si", "Si", "Si", "Si", "Si", "Si", "Si", "Si", "Si", "Si", "Si", "Si", "Si", "Si", "Si", "Si", "Si", "Si", "Si", "Si", "Si", "Si", "Si", "Si", "Si", "Si", "Si", "Si", "Si", "Si", "Si", "Si", "Si", "Si", "Si", "Si", "Si", "Si", "Si", "Si", "Si", "Si", "Si", "Si", "Si", "Si", "Si", "Si", "Si", "Si", "Si", "Si", "Si", "Si", "Si", "Si", "Si", "Si", "Si", "Si", "Si", "Si", "Si", "Si", "Si", "Si", "Si", "Si", "Si", "Si", "Si", "Si", "Si", "Si", "Si", "Si", "Si", "Ru", "Si", "Si", "Si", "Si", "Ru", "Ru", "Ru", "Ru", "Ru", "Si", "Ru", "Ru", "Ru", "B", "B", "B", "B", "B", "B", "B", "B", "B", "B", "B", "B", "B", "B", "B", "Ru", "Ru", "Ru", "Ru", "Ru", "Ru", "Ru", "Ru", "B", "B", "B", "B", "B", "B", "B", "B", "B", "B", "B", "B", "B", "B", "B", "B", "Ru", "Ru", "Ru", "Ru", "Ru", "Ru", "Ru", "Ru", "B", "B", "B", "B", "B", "B", "B", "B", "B", "B", "B", "B", "B", "B", "B", "B", "Ru", "Ru", "Ru", "Ru", "Ru", "Ru", "Ru", "Ru", "B", "B", "B", "B", "B", "B", "B", "B"], "cartesian_positions_angstrom": [[-5.322, 10.048, -15.476], [0.454, 4.287, -15.515], [-6.444, 7.352, -15.47], [-0.696, 1.557, -15.493], [-2.433, 7.178, -15.472], [-3.562, 4.467, -15.471], [-8.192, 12.949, -15.454], [-9.355, 10.234, -15.432], [-4.556, 12.021, -15.023], [1.2, 6.249, -15.063], [1.31, 2.345, -15.054], [-7.384, 10.985, -15.015], [-1.66, 9.167, -15.008], [-1.575, 5.252, -15.01], [-4.472, 8.118, -14.99], [-7.448, 14.92, -14.976], [-0.639, 3.19, -14.566], [-3.682, 10.091, -14.512], [-6.405, 8.98, -14.488], [-0.813, 7.241, -14.491], [-6.576, 12.954, -14.471], [-3.515, 6.092, -14.464], [2.061, 4.334, -14.466], [-9.291, 11.866, -14.445], [0.428, 2.702, -13.155], [-4.259, 11.089, -13.107], [-2.471, 5.551, -13.031], [-1.353, 8.31, -13.028], [1.554, 5.399, -13.019], [-5.367, 8.646, -12.987], [-8.3, 11.416, -12.911], [-6.166, 11.806, -12.696], [-7.518, 9.318, -12.681], [-1.58, 3.514, -12.707], [-10.223, 12.368, -12.612], [-0.509, 6.277, -12.567], [-3.366, 9.172, -12.562], [-4.475, 6.436, -12.551], [-6.892, 14.002, -12.535], [2.381, 3.52, -12.486], [-6.528, 7.442, -11.643], [-3.513, 4.32, -11.554], [-2.477, 7.21, -11.55], [0.299, 4.15, -11.486], [-0.856, 1.666, -11.26], [-7.855, 12.861, -10.709], [-4.954, 12.365, -10.71], [-7.236, 10.605, -10.675], [1.468, 2.151, -10.669], [-3.836, 9.818, -10.214], [-0.117, 5.942, -10.104], [-3.953, 5.94, -10.059], [-1.89, 1.937, -9.036], [-5.82, 9.71, -8.931], [-6.26, 13.34, -8.93], [-1.991, 5.831, -8.758], [-2.022, 9.668, -8.735], [-9.068, 13.395, -8.648], [2.011, 3.886, -7.548], [-1.864, 3.812, -7.543], [-9.64, 11.43, -7.536], [-5.819, 7.79, -7.498], [-5.82, 11.538, -7.462], [-1.931, 7.733, -7.399], [-7.728, 7.72, -6.124], [-7.737, 11.491, -6.12], [-3.8, 3.835, -6.129], [-3.89, 7.714, -6.109], [-11.513, 11.564, -6.116], [0.053, 3.841, -6.165], [-7.693, 9.616, -4.76], [-7.693, 13.462, -4.76], [-3.846, 5.77, -4.76], [-3.846, 9.616, -4.76], [0.0, 1.923, -4.76], [0.0, 5.77, -4.76], [-5.77, 5.77, -3.4], [-5.77, 9.616, -3.4], [-1.923, 1.923, -3.4], [-1.923, 5.77, -3.4], [-9.616, 9.616, -3.4], [-9.616, 13.462, -3.4], [-5.77, 7.693, -2.04], [-5.77, 11.539, -2.04], [-1.923, 3.846, -2.04], [-1.923, 7.693, -2.04], [-9.616, 11.539, -2.04], [1.923, 3.846, -2.04], [-3.846, 3.846, -0.68], [-3.846, 7.693, -0.68], [-11.539, 11.539, -0.68], [0.0, 3.846, -0.68], [-7.693, 7.693, -0.68], [-7.693, 11.539, -0.68], [-3.846, 5.77, 0.68], [-3.846, 9.616, 0.68], [0.0, 1.923, 0.68], [0.0, 5.77, 0.68], [-7.693, 9.616, 0.68], [-7.693, 13.462, 0.68], [-1.923, 1.923, 2.04], [-1.923, 5.77, 2.04], [-9.616, 9.616, 2.04], [-9.616, 13.462, 2.04], [-5.77, 5.77, 2.04], [-5.77, 9.616, 2.04], [-1.923, 3.846, 3.4], [-1.923, 7.693, 3.4], [-9.616, 11.539, 3.4], [1.923, 3.846, 3.4], [-5.77, 7.693, 3.4], [-5.77, 11.539, 3.4], [-11.539, 11.539, 4.76], [0.0, 3.846, 4.76], [-7.693, 7.693, 4.76], [-7.693, 11.539, 4.76], [-3.846, 3.846, 4.76], [-3.846, 7.693, 4.76], [0.034, 1.9, 6.105], [-0.044, 5.769, 6.082], [-7.656, 9.625, 6.155], [-7.644, 13.457, 6.192], [-3.908, 5.799, 6.114], [-3.841, 9.602, 6.135], [1.903, 5.647, 7.364], [-1.982, 5.857, 7.429], [-9.618, 13.471, 7.527], [-5.734, 9.525, 7.529], [-5.794, 5.786, 7.556], [-5.67, 13.296, 7.597], [-2.069, 3.814, 8.499], [-1.915, 7.713, 8.9], [-5.533, 11.331, 8.987], [-5.769, 7.661, 8.988], [1.558, 4.027, 9.045], [-9.844, 10.83, 9.474], [-7.536, 12.206, 9.738], [-9.681, 13.198, 9.783], [-0.339, 0.622, 10.226], [0.308, 7.214, 10.257], [-3.786, 7.274, 10.332], [-0.889, 4.36, 10.384], [-4.708, 10.846, 11.314], [1.117, 5.165, 11.332], [-1.734, 7.953, 11.336], [-5.729, 8.091, 11.363], [-7.46, 13.922, 11.43], [-7.81, 9.167, 11.421], [-2.88, 5.299, 11.516], [-8.702, 11.246, 11.536], [-0.015, 2.501, 11.641], [-6.618, 11.754, 11.77], [-3.782, 8.95, 11.739], [-4.997, 6.098, 11.749], [2.046, 3.046, 11.81], [-0.865, 6.027, 11.811], [-2.015, 3.288, 11.889], [-10.627, 12.081, 11.951], [-5.566, 11.242, 13.185], [-5.438, 7.174, 13.215], [-2.737, 8.346, 13.212], [0.168, 5.444, 13.275], [-8.465, 14.15, 13.319], [-8.296, 10.142, 13.318], [-2.55, 4.316, 13.334], [0.359, 1.471, 13.416], [-4.657, 9.194, 13.736], [-7.426, 8.16, 13.776], [-4.595, 5.242, 13.778], [-1.709, 2.363, 13.833], [-7.471, 12.132, 13.828], [-10.32, 11.064, 13.866], [-1.744, 6.321, 13.846], [1.175, 3.465, 13.904], [-6.667, 10.154, 14.229], [-3.815, 7.244, 14.213], [-5.509, 12.857, 14.251], [-2.675, 9.947, 14.228], [-0.907, 4.371, 14.284], [0.214, 7.07, 14.298], [-9.524, 13.052, 14.32], [3.122, 4.209, 14.34], [-4.346, 8.275, 15.702], [-7.198, 11.178, 15.744], [1.448, 2.529, 15.802], [-1.459, 5.399, 15.762], [-5.489, 5.566, 15.721], [-8.342, 8.465, 15.733], [-11.227, 11.355, 15.804], [-2.599, 2.689, 15.782], [-3.502, 6.334, 16.19], [-6.354, 9.238, 16.217], [-9.231, 12.125, 16.261], [-0.606, 3.458, 16.239], [-3.578, 10.264, 16.191], [-6.428, 13.167, 16.239], [2.215, 4.52, 16.29], [-0.688, 7.393, 16.256], [-2.734, 8.321, 16.686], [-5.587, 11.22, 16.706], [-8.468, 14.108, 16.746], [0.158, 5.444, 16.736], [-5.436, 7.188, 16.676], [-8.292, 10.086, 16.708], [0.357, 1.435, 16.745], [-2.548, 4.311, 16.725], [-3.274, 9.346, 18.16], [-6.137, 12.243, 18.191], [2.511, 3.59, 18.22], [-0.391, 6.47, 18.209], [-4.408, 6.637, 18.157], [-7.272, 9.532, 18.182], [-10.157, 12.416, 18.214], [-1.519, 3.759, 18.208], [-2.43, 7.399, 18.643], [-5.288, 10.304, 18.674], [-8.164, 13.186, 18.687], [0.459, 4.525, 18.685], [-6.352, 7.487, 18.63], [-9.213, 10.383, 18.676], [-0.567, 1.728, 18.697], [-3.454, 4.616, 18.685], [-5.498, 5.551, 19.117], [-8.368, 8.445, 19.148], [-11.248, 11.321, 19.165], [-2.617, 2.671, 19.163], [-4.361, 8.252, 19.124], [-7.226, 11.153, 19.154], [1.428, 2.493, 19.159], [-1.476, 5.378, 19.182]]}, "structure_relaxed_in_r2scan": {"lattice_angstrom": [[3.846, 3.846, 0.0], [-11.539, 11.539, 0.0], [-2.636, 6.186, 36.065]], "species": ["B", "B", "B", "B", "B", "B", "B", "B", "Ru", "Ru", "Ru", "Ru", "Ru", "Ru", "Ru", "Ru", "B", "B", "B", "B", "B", "B", "B", "B", "B", "B", "B", "B", "B", "B", "B", "Ru", "Ru", "Ru", "Ru", "Ru", "Ru", "Ru", "Si", "Ru", "Si", "Si", "Si", "Si", "Si", "Ru", "Si", "Si", "Si", "Si", "Si", "Si", "Si", "Si", "Si", "Si", "Si", "Si", "Si", "Si", "Si", "Si", "Si", "Si", "Si", "Si", "Si", "Si", "Si", "Si", "Si", "Si", "Si", "Si", "Si", "Si", "Si", "Si", "Si", "Si", "Si", "Si", "Si", "Si", "Si", "Si", "Si", "Si", "Si", "Si", "Si", "Si", "Si", "Si", "Si", "Si", "Si", "Si", "Si", "Si", "Si", "Si", "Si", "Si", "Si", "Si", "Si", "Si", "Si", "Si", "Si", "Si", "Si", "Si", "Si", "Si", "Si", "Si", "Si", "Si", "Si", "Si", "Si", "Si", "Si", "Si", "Si", "Si", "Si", "Si", "Si", "Si", "Si", "Si", "Si", "Si", "Si", "Ru", "Si", "Si", "Si", "Si", "Ru", "Ru", "Ru", "Ru", "Ru", "Si", "Ru", "Ru", "Ru", "B", "B", "B", "B", "B", "B", "B", "B", "B", "B", "B", "B", "B", "B", "B", "Ru", "Ru", "Ru", "Ru", "Ru", "Ru", "Ru", "Ru", "B", "B", "B", "B", "B", "B", "B", "B", "B", "B", "B", "B", "B", "B", "B", "B", "Ru", "Ru", "Ru", "Ru", "Ru", "Ru", "Ru", "Ru", "B", "B", "B", "B", "B", "B", "B", "B", "B", "B", "B", "B", "B", "B", "B", "B", "Ru", "Ru", "Ru", "Ru", "Ru", "Ru", "Ru", "Ru", "B", "B", "B", "B", "B", "B", "B", "B"], "cartesian_positions_angstrom": [[-5.306, 10.037, -15.445], [0.464, 4.262, -15.475], [-6.428, 7.347, -15.433], [-0.683, 1.536, -15.45], [-2.417, 7.163, -15.441], [-3.553, 4.449, -15.436], [-8.187, 12.927, -15.391], [-9.344, 10.221, -15.379], [-4.535, 12.013, -14.984], [1.208, 6.232, -15.042], [1.314, 2.317, -15.0], [-7.373, 10.976, -14.98], [-1.652, 9.154, -14.973], [-1.562, 5.234, -14.976], [-4.453, 8.104, -14.955], [-7.437, 14.903, -14.932], [-0.629, 3.174, -14.533], [-3.665, 10.087, -14.482], [-6.37, 8.991, -14.46], [-0.794, 7.229, -14.461], [-6.556, 12.947, -14.421], [-3.491, 6.08, -14.442], [2.07, 4.331, -14.436], [-9.267, 11.841, -14.365], [0.411, 2.704, -13.098], [-4.223, 11.077, -13.061], [-2.455, 5.555, -12.98], [-1.319, 8.306, -12.997], [1.564, 5.402, -12.998], [-5.323, 8.649, -12.952], [-8.284, 11.415, -12.733], [-6.14, 11.8, -12.652], [-7.437, 9.302, -12.663], [-1.579, 3.527, -12.702], [-10.22, 12.383, -12.55], [-0.493, 6.273, -12.527], [-3.309, 9.169, -12.568], [-4.455, 6.464, -12.531], [-6.881, 14.002, -12.485], [2.404, 3.521, -12.466], [-6.484, 7.441, -11.604], [-3.502, 4.329, -11.528], [-2.461, 7.232, -11.496], [0.286, 4.166, -11.442], [-0.832, 1.684, -11.26], [-7.954, 12.8, -10.777], [-4.968, 12.383, -10.686], [-7.309, 10.552, -10.611], [1.455, 2.221, -10.609], [-3.837, 9.824, -10.215], [-0.099, 5.945, -10.046], [-3.994, 5.938, -10.029], [-1.855, 1.937, -9.03], [-5.821, 9.686, -8.929], [-6.346, 13.348, -8.935], [-1.998, 5.833, -8.754], [-2.051, 9.657, -8.71], [-9.017, 13.372, -8.613], [2.001, 3.88, -7.55], [-1.864, 3.81, -7.541], [-9.653, 11.41, -7.536], [-5.829, 7.783, -7.481], [-5.827, 11.541, -7.481], [-1.94, 7.727, -7.385], [-7.744, 7.722, -6.121], [-7.74, 11.484, -6.124], [-3.798, 3.828, -6.128], [-3.898, 7.71, -6.1], [-11.525, 11.567, -6.115], [0.054, 3.845, -6.164], [-7.693, 9.616, -4.76], [-7.693, 13.462, -4.76], [-3.846, 5.77, -4.76], [-3.846, 9.616, -4.76], [0.0, 1.923, -4.76], [0.0, 5.77, -4.76], [-5.77, 5.77, -3.4], [-5.77, 9.616, -3.4], [-1.923, 1.923, -3.4], [-1.923, 5.77, -3.4], [-9.616, 9.616, -3.4], [-9.616, 13.462, -3.4], [-5.77, 7.693, -2.04], [-5.77, 11.539, -2.04], [-1.923, 3.846, -2.04], [-1.923, 7.693, -2.04], [-9.616, 11.539, -2.04], [1.923, 3.846, -2.04], [-3.846, 3.846, -0.68], [-3.846, 7.693, -0.68], [-11.539, 11.539, -0.68], [0.0, 3.846, -0.68], [-7.693, 7.693, -0.68], [-7.693, 11.539, -0.68], [-3.846, 5.77, 0.68], [-3.846, 9.616, 0.68], [0.0, 1.923, 0.68], [0.0, 5.77, 0.68], [-7.693, 9.616, 0.68], [-7.693, 13.462, 0.68], [-1.923, 1.923, 2.04], [-1.923, 5.77, 2.04], [-9.616, 9.616, 2.04], [-9.616, 13.462, 2.04], [-5.77, 5.77, 2.04], [-5.77, 9.616, 2.04], [-1.923, 3.846, 3.4], [-1.923, 7.693, 3.4], [-9.616, 11.539, 3.4], [1.923, 3.846, 3.4], [-5.77, 7.693, 3.4], [-5.77, 11.539, 3.4], [-11.539, 11.539, 4.76], [0.0, 3.846, 4.76], [-7.693, 7.693, 4.76], [-7.693, 11.539, 4.76], [-3.846, 3.846, 4.76], [-3.846, 7.693, 4.76], [0.034, 1.897, 6.094], [-0.051, 5.768, 6.074], [-7.655, 9.631, 6.148], [-7.634, 13.452, 6.19], [-3.908, 5.799, 6.112], [-3.835, 9.604, 6.145], [1.902, 5.63, 7.338], [-1.983, 5.831, 7.434], [-9.614, 13.459, 7.498], [-5.746, 9.532, 7.532], [-5.779, 5.788, 7.574], [-5.657, 13.289, 7.601], [-2.085, 3.781, 8.501], [-1.926, 7.697, 8.889], [-5.557, 11.332, 8.998], [-5.832, 7.679, 8.997], [1.544, 4.02, 9.032], [-9.89, 10.839, 9.477], [-7.58, 12.209, 9.722], [-9.724, 13.207, 9.75], [-0.385, 0.643, 10.243], [0.307, 7.219, 10.279], [-3.788, 7.283, 10.314], [-0.942, 4.356, 10.417], [-4.689, 10.86, 11.285], [1.12, 5.134, 11.313], [-1.731, 7.932, 11.351], [-5.713, 8.132, 11.36], [-7.461, 13.908, 11.404], [-7.777, 9.202, 11.365], [-2.922, 5.31, 11.542], [-8.733, 11.254, 11.529], [-0.029, 2.504, 11.667], [-6.615, 11.691, 11.738], [-3.758, 8.924, 11.765], [-5.002, 6.116, 11.74], [2.042, 3.053, 11.75], [-0.875, 6.009, 11.797], [-2.038, 3.286, 11.89], [-10.652, 12.094, 11.927], [-5.567, 11.241, 13.169], [-5.439, 7.164, 13.211], [-2.724, 8.346, 13.227], [0.174, 5.439, 13.278], [-8.476, 14.148, 13.3], [-8.298, 10.137, 13.293], [-2.546, 4.313, 13.336], [0.378, 1.472, 13.399], [-4.649, 9.196, 13.731], [-7.424, 8.169, 13.769], [-4.583, 5.242, 13.803], [-1.696, 2.353, 13.838], [-7.466, 12.127, 13.817], [-10.316, 11.055, 13.851], [-1.729, 6.33, 13.82], [1.194, 3.471, 13.903], [-6.657, 10.155, 14.207], [-3.805, 7.25, 14.215], [-5.506, 12.862, 14.226], [-2.673, 9.964, 14.224], [-0.896, 4.381, 14.272], [0.222, 7.076, 14.293], [-9.515, 13.06, 14.306], [3.134, 4.214, 14.322], [-4.334, 8.292, 15.693], [-7.188, 11.195, 15.722], [1.46, 2.548, 15.789], [-1.446, 5.412, 15.75], [-5.484, 5.587, 15.722], [-8.331, 8.48, 15.713], [-11.217, 11.37, 15.789], [-2.592, 2.705, 15.782], [-3.489, 6.35, 16.202], [-6.344, 9.253, 16.204], [-9.218, 12.144, 16.262], [-0.598, 3.47, 16.248], [-3.569, 10.285, 16.198], [-6.418, 13.18, 16.218], [2.226, 4.542, 16.28], [-0.681, 7.409, 16.248], [-2.728, 8.338, 16.688], [-5.581, 11.24, 16.691], [-8.458, 14.13, 16.738], [0.162, 5.461, 16.735], [-5.425, 7.207, 16.672], [-8.282, 10.101, 16.689], [0.367, 1.453, 16.734], [-2.538, 4.33, 16.719], [-3.256, 9.368, 18.161], [-6.123, 12.268, 18.175], [2.529, 3.616, 18.212], [-0.377, 6.489, 18.207], [-4.397, 6.659, 18.158], [-7.259, 9.559, 18.169], [-10.147, 12.445, 18.203], [-1.509, 3.787, 18.208], [-2.419, 7.42, 18.646], [-5.275, 10.33, 18.658], [-8.152, 13.216, 18.688], [0.467, 4.544, 18.684], [-6.336, 7.509, 18.622], [-9.201, 10.406, 18.648], [-0.559, 1.758, 18.686], [-3.442, 4.637, 18.677], [-5.478, 5.57, 19.125], [-8.354, 8.476, 19.134], [-11.23, 11.35, 19.16], [-2.611, 2.697, 19.17], [-4.351, 8.278, 19.121], [-7.212, 11.179, 19.144], [1.437, 2.524, 19.151], [-1.465, 5.405, 19.189]]}}], "notes_on_the_results": {"notes": ["in its cell the two crystals have mixed, so the interface isn't abrupt: the barrier there is that of the mixed layer found, and not of the contact's own crystal and face, and the interface energy includes the heat of that reaction, as far as this thin cell and short search let it go", "the search could add or remove atoms at the chemical potentials given, as if from a reservoir, and the interface energy includes what that gained; had the two crystals been their only source, with pure elements left over, the same cells would give 1.59 J/m², or less if those elements reacted in turn"]}, "run_times": ["structure search with the learned potential PET-MAD, 7 runs (128 to 258 atoms): 485 to 1,611 s each on 16 vCPUs (AMD EPYC, Intel Xeon).", "r²SCAN relaxation in our DFT code (230 atoms): 563 s on 16 vCPUs (AMD EPYC).", "r²SCAN single point in our DFT code (230 atoms): 1,362 s on 16 vCPUs (Intel Xeon)."]}